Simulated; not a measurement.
{"formula": "C4H12FeN10S4", "space_group": "P-1", "property": "magnetic ground state among collinear orders", "method": {"name": "r²SCAN+rVV10", "program": "dft", "known_error": "On insulators without a U in our tests, it told rightly whether a magnet has a net moment or is an antiferromagnet in 124 of 135, missed measured ordered moments by 0.4 μB on average, and gave an order to 9 of 22 that really have none. Its competing phases and elements may have used any of our builds. Put on one zero, their energies agreed within 0.13 meV per atom in nine of ten, but about one magnetic run in fifty ended in another state."}, "notes": ["In a crystal of molecules, the gap in r²SCAN+rVV10 was typically 35 to 45% narrower than by G₀W₀ in our tests."], "caution": "Some of these results are doubtful; see the notes after them.", "structure": {"cell": {"a": 5.164, "b": 7.783, "c": 8.396, "alpha": 78.96, "beta": 84.48, "gamma": 87.22}, "sites": [["Fe", "1a", 0, 0, 0], ["C", "2i", 0.1123, 0.8588, 0.6867], ["C", "2i", 0.3419, 0.6882, 0.1515], ["N", "2i", 0.0695, 0.6737, 0.5008], ["N", "2i", 0.093, 0.2207, 0.2293], ["N", "2i", 0.1986, 0.1728, 0.0818], ["N", "2i", 0.1951, 0.8102, 0.5458], ["N", "2i", 0.2143, 0.8103, 0.0965], ["H", "2i", -0.015, 0.7219, 0.3958], ["H", "2i", 0.1811, 0.3166, 0.2706], ["H", "2i", 0.2054, 0.58, 0.4784], ["H", "2i", 0.2126, 0.286, -0.0038], ["H", "2i", 0.3556, 0.864, 0.4787], ["H", "2i", 0.3851, 0.1269, 0.1006], ["S", "2i", 0.2612, 0.0185, 0.7558], ["S", "2i", 0.4682, 0.4748, 0.7725]], "relaxed_in": "r²SCAN+rVV10", "starting_structure": "a measured one from the Crystallography Open Database"}, "values": {"magnetic_order": "none", "kind_of_order_is_decided_in_this_method": true, "net_moment_μB_per_formula_unit": 0.0}, "ground_state": {"method": "r²SCAN+rVV10", "program": "dft", "energy_above_hull_meV_per_atom": 222}, "notes_on_the_results": {"notes": ["Its volume ends 8% smaller than in the measured structure from which it began. The calculation leaves out thermal and zero-point expansion.", "An atom of Fe has a shortest bond of 1.90 Å, against 2.12 in the starting structure. So it may have ended in a lower spin state than the real crystal's, and then the structure, moments and gap aren't the real one's.", "This is the lowest state found from five collinear starts. With the two compared states relaxed and with the full k-points, this state lies 88 meV per Fe below parallel spins."]}}